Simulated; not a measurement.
{"formula": "Mn6FeRu5", "space_group": "Immm", "property": "magnetic ground state among collinear orders", "method": {"name": "r²SCAN", "program": "dft", "known_error": "On metals of V to Ni other than oxides and halides in our tests, it told rightly whether a magnet has a net moment or is an antiferromagnet in 82 of 96, made strong magnets' net moments 14% too large on average, and gave moments to 13 of 22 that have no magnetic order. Its competing phases and elements may have used any of our builds. Put on one zero, their energies agreed within 0.13 meV per atom in nine of ten, but about one magnetic run in fifty ended in another state."}, "notes": ["The moments are spins alone, and a site's is that within a sphere whose radius is about 0.4 of its atom's shortest bond.", "A label such as Mn1 counts that element's sites, in the structure's order.", "r²SCAN puts the magnetic metals Cr, Fe and Co too low in energy beside many of their compounds, so one that has been made can seem unstable, most of all where that element is among its competing phases.", "Plain r²SCAN's moments in the antiferromagnetic metals that we tested were about right where the measured ones are large, but 1 to 2 μB too high where those are about 2 μB or less. Plain r²SCAN also gives moments, small or large, to many metals that have no magnetic order.", "r²SCAN's large moments on Mn made several metals' volumes over 5% too large in our tests."], "caution": "Some of these results are doubtful; see the notes after them.", "structure": {"cell": {"a": 3.811, "b": 7.575, "c": 11.108}, "sites": [["Mn", "4g", 0, 0.2657, 0], ["Mn", "8l", 0, 0.245, 0.3321], ["Fe", "2b", 0, 0.5, 0.5], ["Ru", "2c", 0.5, 0.5, 0], ["Ru", "4i", 0, 0, 0.1516], ["Ru", "4j", 0.5, 0, 0.3262]], "relaxed_in": "r²SCAN", "starting_structure": "a calculated one from the Alexandria database"}, "values": {"magnetic_order": "antiferromagnetic", "kind_of_order_is_decided_in_this_method": true, "net_moment_μB_per_formula_unit": 0.0, "site_moments_μB": {"Mn1": [3.41, -3.41], "Mn2": [3.46, -3.46], "Fe": [3.04, -3.04], "Ru1": [0.17, -0.17], "Ru2": [0.27, -0.27], "Ru3": [0.05, -0.05]}, "list_of_orders": [{"order": "the ground state's order (spins opposed in all of the Mn2–Mn2 pairs at 2.64 Å, all of the Mn1–Mn2 pairs at 2.67 Å and all of the Fe–Mn2 pairs at 2.68 Å)", "energy_meV_per_magnetic_atom": -366}, {"order": "spins opposed in all of the Mn2–Mn2 pairs at 2.64 Å, all of the Mn1–Mn2 pairs at 2.67 Å and none of the Fe–Mn2 pairs at 2.68 Å", "energy_meV_per_magnetic_atom": -349}, {"order": "spins opposed in none of the Mn2–Mn2 pairs at 2.64 Å, all of the Mn1–Mn2 pairs at 2.67 Å and all of the Fe–Mn2 pairs at 2.68 Å", "energy_meV_per_magnetic_atom": -268}, {"order": "Fe opposed to Mn (spins opposed in none of the Mn2–Mn2 pairs at 2.64 Å, none of the Mn1–Mn2 pairs at 2.67 Å and all of the Fe–Mn2 pairs at 2.68 Å)", "energy_meV_per_magnetic_atom": -93}, {"order": "parallel spins on Mn1, Mn2 and Fe with Ru1 and Ru3 opposed", "energy_meV_per_magnetic_atom": 0}]}, "ground_state": {"method": "r²SCAN", "program": "dft", "energy_above_hull_meV_per_atom": 27}, "notes_on_the_results": {"notes": ["By their coarse meshes of k-points, the list's energies can be several meV off.", "The crystal's relaxation moved far from the starting structure.", "Spins are opposed in all of the Mn2–Mn2 pairs at 2.64 Å and in all of the Mn1–Mn2 pairs at 2.67 Å. The spins form alternating (001) layers, 1.9 Å apart.", "This is the lowest state found from 54 collinear starts. The list's distances and energies, per Mn or Fe atom, are from rougher runs with fewer k-points, on one structure close to the final one. With the two compared states relaxed and with the full k-points, this state lies 69 meV per Mn or Fe atom below the state that parallel spins led to. Some spins of a parallel start turned over by themselves, so there is no relaxed parallel state to compare with. The list leaves out further states, from −197 up."]}}